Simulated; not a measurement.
{"formula": "Re3Se4Cl", "space_group": "P-1", "property": "band gap under pressure", "method": {"name": "r²SCAN+rVV10, from cells of slightly less and more volume with the shape and atoms relaxed, at 0 K", "program": "dft", "known_error": "In our tests of r²SCAN on nine mostly stiff crystals without moments, the gap's dE/d ln V was on average 1.0 eV from the measured one and its dE/dP 7 meV per GPa, though a soft crystal's error per GPa can be many times that."}, "notes": ["Its molecules, chains or layers are only weakly bound to one another, so the modulus, and any slope per GPa, is rough.", "The slopes leave out spin–orbit coupling, which can change them.", "The remaining notes are on the crystal's structure and ground state.", "The gap in r²SCAN+rVV10 is typically 20 to 30% too narrow, by our tests."], "structure": {"cell": {"a": 6.611, "b": 6.654, "c": 8.84, "alpha": 76.84, "beta": 70.09, "gamma": 86.27}, "sites": [["Re", "2i", 0.1071, 0.2464, 0.4635], ["Re", "2i", 0.1588, 0.6277, 0.2831], ["Re", "2i", 0.2249, 0.538, 0.5695], ["Se", "2i", 0.0423, 0.3377, 0.1904], ["Se", "2i", 0.1699, 0.1732, 0.7367], ["Se", "2i", 0.2851, 0.8993, 0.393], ["Se", "2i", 0.4764, 0.4066, 0.3109], ["Cl", "2i", 0.3586, 0.7896, 0.0114]], "relaxed_in": "r²SCAN+rVV10", "starting_structure": "a calculated one from the Materials Project"}, "values": {"gap_slope_with_pressure_meV_per_GPa": -85.1, "gap_slope_with_log_volume_eV": 2.6, "least_direct_gap_slope_with_log_volume_eV": 2.41, "hydrostatic_bulk_modulus_GPa": 30.6}, "ground_state": {"method": "r²SCAN+rVV10", "program": "dft", "energy_above_hull_meV_per_atom": 0, "band_gap_eV": 1.29, "band_gap_with_spin_orbit_eV": 1.2, "magnetic_order": "none"}, "notes_on_the_results": {"notes": ["With 2% less and more volume (steps of 0.02 in ln V), and the shape and atoms relaxed, the pressure changes by +0.69 and −0.54 GPa, which is a bulk modulus of 30.6 GPa. Each 1% of volume changes a by 0.14%, b by 0.14% and c by 0.51%, and the angles too.", "The r²SCAN+rVV10 gap changes by −53 meV when squeezed and by +51 meV when stretched, so dE/d ln V is 2.60 eV and dE/dP is −85.1 meV per GPa.", "The least direct gap changes by −51 meV when squeezed and by +46 meV when stretched, so its dE/d ln V is 2.41 eV and its dE/dP is −78.9 meV per GPa."]}, "run_times": {"this_property": ["r²SCAN+rVV10 relaxation in a fixed cell, 9 runs (16 atoms, 120 k-points): from 20 s (1 step) to 67 s (5 steps) on 16 vCPUs (AMD EPYC), summing to 7.5 min.", "r²SCAN+rVV10 single point with band energies, 3 runs (16 atoms, bands at 83 k-points): from 14 s (32 k-points) to 21 s (36 k-points) on 16 vCPUs (AMD EPYC), summing to 56 s.", "Together these used 2.2 vCPU-hours."]}}